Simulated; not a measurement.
{"what": "the Ge 2p and Si 2p XPS lines at a defect", "defect": "a vacancy of Si", "place": "0.7 Å into the Si₀.₅Ge₀.₅ from interface 1, the (001) interface of Si₀.₅Ge₀.₅ under Si", "stack": "Si₀.₅Ge₀.₅ on Si(001)", "series": ["XPS lines: the Si vacancy in a stack of Si₀.₅Ge₀.₅ on Si(001), by its depth at interface 1, the (001) interface of Si₀.₅Ge₀.₅ under Si"], "model": "The clean cell has 240 atoms and is 12.2 × 12.2 Å in the plane. It repeats 17 Å of Si₀.₅Ge₀.₅ and 16 Å of Si, with no vacuum. The cell is a coherent (001) superlattice of 17 Å of Si₀.₅Ge₀.₅ and 16 Å of Si, with Si's r²SCAN lattice constant in the plane (a = 5.444 Å). The Si₀.₅Ge₀.₅ is compressed by 1.9%. The alloy is quasi-random, with nearly its mean composition in each plane, and its band edges are those of a small cell that was chosen to match larger random ones'. It was built from the ideal lattices, and r²SCAN relaxed its atoms and, with the alloy ordered, its period.", "method": "XPS binding energies by ΔSCF in VASP 6.6.1, with plane waves to 420 eV and PAW potentials, in the screened hybrid HSE06, the meta-GGA r²SCAN and the GGA PBEsol, each self-consistent. A binding energy is the total energy with one core electron taken from one atom, less the ground state's, with the atoms held. The valence electrons relax about the hole. The hole is spherical and has no spin, and the other core electrons are frozen, so there are no multiplets, spin–orbit splittings, satellites or widths. The structures were relaxed beforehand in our DFT code's HSE06. The runs have the one k-point (¼, ¼, ¼). The electron leaves the cell, and the hole's periodic images are removed by this study's own solution of Komsa and Pasquarello's model, with the layers' calculated optical permittivities. That leaves a lone hole at its nearest interface, with the thick layer on each side going on for ever, and with any layer of under 8.5 Å between them as it is. No layer has free carriers. The defect has the lowest form that a search found near its site, from starts that were built by rule or proposed by learned potentials. It's named as it was built, and its bonds show what it became. Only a few of the added and near atoms have a hole. Most near ones were picked for a bond to an added atom or for the largest change of their potential in our DFT code, so they aren't typical. Each charge has the spin that a search for lower electronic states found in our DFT code, and keeps it with the hole. Of the charges that stayed at the defect, those given are up to three that HSE06 has lowest as the Fermi level crosses the gap of Si₀.₅Ge₀.₅, with the one at its top, and the neutral one of a bare O vacancy. None under −4 was tried, and those over +4 only for some impurities and added protons. The defect's own images are removed by that model too, with static permittivities, and its cell is lined up with the clean stack at the far atoms. The PAW files are Ge_d_GW and Si_GW. VASP's warning from BRMIX comes once, as a charged cell's run starts from neutral atoms' densities, and is harmless there. Where mixing didn't settle, a run went on by direct minimisation, and any error from FEXCP is that first try's.", "known_errors": "Against measurements, this study's HSE06 values (r²SCAN's at metals) were off on average by 0.32 eV (28.4%) in 55 shifts of atoms at interfaces or defects (with the right sign in 50 of the 51 of 0.3 eV or more), 0.33 eV (12.1%) in 16 shifts between layers (with the right sign in 16 of the 16 of 0.3 eV or more) and 0.42 eV (42% of a typical shift of 1 eV) in 38 lines counted from another element's or from a metal's Fermi level. Our marks are 25% with nine right signs in ten for each of the first two groups, and 0.5 eV for the third. By those, the first misses. Without GeO₂'s values, whose miss led us to change Ge's PAW file, the first group was 0.29 eV (26.6%) off, and the first misses. 49 more measured values have no calculated one. A measured peak's assignment to a bonding is itself often inferred, and some were measured on another shell, as Ga's and Ge's 3d. Of the shifts in the first two groups, Ge's 5 were 0.70 eV (39%) off, too small; Si's 36 were 0.20 eV (10.8%) off. As a test of the frozen core, HSE06's shifts between gas molecules were set against all-electron ΔSCF in PySCF: Ge 2p was, on average over 4 shifts, 0.04 eV (1%) too large; Si 2p was, on average over 5 shifts, 0.26 eV (12%) too large. In r²SCAN, a cell of twice the area moved six shifts in three clean stacks by up to 0.04 eV (4% of a shift of 1 eV), and a 4 × 4 mesh of k-points by up to 0.01. A shift between two layers includes this model's interface dipole. Its error can only be judged from the band offsets, which have the functional's own error too. In our DFT code's HSE06 its barrier for holes from Si₀.₅Ge₀.₅ into Si, as a mean over its interfaces, is 0.15 eV (42%) over one laboratory's measurement. Over this study's defects the size checks average 0.02, 0.03 and 0.07 eV at charges 0, ±1 and ±2 (about 9, 3 and 6% of the initial-state changes), though far-reaching forms have none. At ±3 and ±4, where few have one, the correction for the defect's images averages 0.4 eV (25%). No higher charge has one, so those are the least sure. ", "notes": ["In HSE06 and r²SCAN the hole on Ge106 in charge −1 moves the unpaired electrons among the defect's atoms, which is counted in its screening, though sudden photoemission need not do that.", "In HSE06 and PBEsol the hole on Si123 in charge −1 moves the unpaired electrons among the defect's atoms, which is counted in its screening, though sudden photoemission need not do that.", "An unpaired electron splits the lines of the atoms that it lies on, and the values are of the mean.", "That is so in PBEsol for Ge106 in charge 0.", "No value is given where the hole pulls an empty level under the filled ones, and draws electrons into it, which sudden photoemission need not do. That is so in PBEsol for Ge103 in charge 0 and Ge106 in charge −1, and in r²SCAN for Si123 in charge −1."], "conventions": "A shift is positive where the binding energy is higher, and counts from a layer's mean line in the clean stack: Ge 2p and Si 2p from that of the Si₀.₅Ge₀.₅. A mean line is that of the layer's regular inner atoms, with their mean initial state and the mean screening of up to three of them. A shift's initial-state part is that of the core's Kohn–Sham level in the ground state, and its final-state part is the rest, which comes from how the hole is screened. Each binding energy is calculated as a difference from the same line in a gas, and put on an absolute scale by the measured Si 2p at 107.3 eV in SiH₄ (as given in Ozaki, arXiv:1607.05544, 2016). A shift uses no measured value. The valence edge of Si₀.₅Ge₀.₅ is its bulk's, at the layer's middle in the clean stack, in each functional's own bands, and a crystal's includes spin–orbit coupling. Its distance from this cell's last filled level is our DFT code's, with r²SCAN's for PBEsol. A measurement from the Fermi level is higher by that level's height over the edge. An IAO charge is an atom's charge in our DFT code's intrinsic atomic orbitals, in HSE06, without the hole. Atoms keep their numbers in the clean stack. A depth counts from the plane that divides two layers, which an interface's own atoms can lie on either side of. Interface 1 is the (001) interface of Si₀.₅Ge₀.₅ under Si. Interface 2 is the (001) interface of Si under Si₀.₅Ge₀.₅. Added atoms follow the last. A change is an atom's binding energy with the defect, less its own in the clean stack. Places in Å count from the defect's centre, with z across the layers. A size check is what a cell of twice the area, relaxed again, would add to a line's initial-state part, going by the potential at that atom in our DFT code's HSE06. The values don't include it.", "mean_lines_of_the_clean_stack": [{"line": "Si 2p", "layer": "Si₀.₅Ge₀.₅", "inner_atoms": 40, "of_which_a_hole_counts_in_the_mean": 1, "shift_eV": "the zero", "Si 2p binding energy from the valence edge of Si₀.₅Ge₀.₅, eV": {"HSE06": 99.62, "r²SCAN": 99.75, "PBEsol": 100.04}, "standard_deviation_of_their_initial_state_shifts_in_PBEsol_eV": 0.05, "slope_of_the_layer's_initial_state_shifts_along_z_in_PBEsol_eV_per_nm": 0.0, "part of the line that is screening by the other layers, in the continuum model, eV": 0.0}, {"line": "Ge 2p", "layer": "Si₀.₅Ge₀.₅", "inner_atoms": 40, "of_which_a_hole_counts_in_the_mean": 1, "shift_eV": "the zero", "Ge 2p binding energy from the valence edge of Si₀.₅Ge₀.₅, less that of gaseous GeH₄ from the vacuum, eV": {"HSE06": -7.73, "r²SCAN": -7.6, "PBEsol": -7.36}, "standard_deviation_of_their_initial_state_shifts_in_PBEsol_eV": 0.02, "slope_of_the_layer's_initial_state_shifts_along_z_in_PBEsol_eV_per_nm": 0.0, "part of the line that is screening by the other layers, in the continuum model, eV": 0.0}, {"line": "Si 2p", "layer": "Si", "inner_atoms": 80, "of_which_a_hole_counts_in_the_mean": 1, "shift_eV": {"HSE06": 0.0, "r²SCAN": 0.0, "PBEsol": 0.0}, "Si 2p binding energy from the valence edge of Si₀.₅Ge₀.₅, eV": {"HSE06": 99.62, "r²SCAN": 99.74, "PBEsol": 100.04}, "standard_deviation_of_their_initial_state_shifts_in_PBEsol_eV": 0.01, "slope_of_the_layer's_initial_state_shifts_along_z_in_PBEsol_eV_per_nm": 0.0, "part of the line that is screening by the other layers, in the continuum model, eV": 0.0}], "the_same_atoms_in_the_clean_stack": [{"atom": "Ge106", "place": "2.1 Å into the Si₀.₅Ge₀.₅ from interface 1", "bonds_angstrom": {"Si96": 2.391, "Si113": 2.392, "Si117": 2.394, "Si94": 2.395}, "iao_charge": -0.09, "Ge 2p shift, eV": {"HSE06": 0.02, "r²SCAN": 0.02, "PBEsol": 0.01}, "parts_of_PBEsol's_shift_eV": {"initial_state": -0.01, "final_state": 0.02}}, {"atom": "Si123", "place": "0.7 Å into the Si from interface 1", "bonds_angstrom": {"Si113": 2.343, "Si134": 2.355, "Si138": 2.356, "Ge119": 2.393}, "iao_charge": 0.02, "Si 2p shift, eV": {"HSE06": 0.0, "r²SCAN": 0.0, "PBEsol": 0.0}, "parts_of_PBEsol's_shift_eV": {"initial_state": -0.03, "final_state": 0.03}}, {"atom": "Ge103", "place": "2.1 Å into the Si₀.₅Ge₀.₅ from interface 1", "bonds_angstrom": {"Si98": 2.386, "Si113": 2.387, "Ge93": 2.427, "Ge118": 2.433}, "iao_charge": -0.04, "Ge 2p shift, eV": {"HSE06": 0.02, "r²SCAN": 0.03, "PBEsol": 0.02}, "parts_of_PBEsol's_shift_eV": {"initial_state": 0.02, "final_state": 0.0}}], "with_the_defect": [{"charge": "0", "net_spin_moment_mu_B": 0, "Fermi levels at which our DFT code's HSE06 has it lowest of the charges that stayed at the defect, in eV over the valence edge of Si₀.₅Ge₀.₅ where that layer comes nearest, in a gap of 0.73 eV": [0.0, 0.27], "place": "0.7 Å into the Si₀.₅Ge₀.₅ from interface 1", "atoms_with_a_hole": [{"atom": "Ge106", "which": "2.1 Å from the defect's centre", "place": "2.1 Å into the Si₀.₅Ge₀.₅ from interface 1", "bonds_angstrom": {"Si96": 2.403, "Si94": 2.403, "Si117": 2.537}, "bond_angles_degrees": [100, 102, 107], "iao_charge": -0.08, "Ge 2p shift, eV": {"HSE06": -0.1, "r²SCAN": -0.25}, "change_eV": {"HSE06": -0.12, "r²SCAN": -0.26}, "size_check_eV": -0.01}, {"atom": "Si123", "which": "2.0 Å from the defect's centre", "place": "0.8 Å into the Si from interface 1", "bonds_angstrom": {"Si134": 2.366, "Si138": 2.368, "Ge119": 2.555}, "bond_angles_degrees": [98, 99, 108], "iao_charge": 0.01, "Si 2p shift, eV": {"HSE06": 0.18, "r²SCAN": 0.05, "PBEsol": 0.04}, "parts_of_PBEsol's_shift_eV": {"initial_state": 0.41, "final_state": -0.37}, "change_eV": {"HSE06": 0.18, "r²SCAN": 0.05, "PBEsol": 0.04}, "parts_of_PBEsol's_change_eV": {"initial_state": 0.44, "final_state": -0.4}, "size_check_eV": 0.01}, {"atom": "Ge103", "which": "2.1 Å from the defect's centre", "place": "2.1 Å into the Si₀.₅Ge₀.₅ from interface 1", "bonds_angstrom": {"Si98": 2.405, "Ge93": 2.445, "Ge118": 2.593}, "bond_angles_degrees": [99, 100, 105], "iao_charge": -0.04, "Ge 2p shift, eV": {"HSE06": -0.07, "r²SCAN": -0.19}, "change_eV": {"HSE06": -0.09, "r²SCAN": -0.22}, "size_check_eV": -0.01}], "near_atoms_angstrom": {"Si123": [1.34, 0.44, 1.44], "Si126": [-1.33, -0.46, 1.45], "Ge103": [0.51, -1.36, -1.47], "Ge106": [-0.47, 1.44, -1.48], "Ge116": [-3.33, -1.16, 0.05], "Ge119": [3.34, 1.15, 0.01], "Ge118": [1.18, -3.42, -0.04], "Si117": [-1.17, 3.42, -0.05], "Si134": [1.16, 2.41, 2.74], "Si136": [-2.38, 1.2, 2.76], "Si138": [2.39, -1.22, 2.76], "Si133": [-1.17, -2.43, 2.76], "Si94": [1.25, 2.4, -2.86], "Si98": [2.46, -1.15, -2.86], "Ge93": [-1.18, -2.42, -2.89], "Si96": [-2.42, 1.22, -2.87], "Si121": [-3.02, 2.99, 1.37]}, "PBEsol's initial-state changes of the near atoms' lines, with no hole, eV": {"Si123 2p": 0.44, "Si126 2p": 0.42, "Ge103 2p": 0.07, "Ge106 2p": 0.06, "Ge116 2p": 0.11, "Ge119 2p": 0.1, "Ge118 2p": 0.09, "Si117 2p": 0.25, "Si134 2p": -0.06, "Si136 2p": -0.07, "Si138 2p": -0.07, "Si133 2p": -0.06, "Si94 2p": -0.1, "Si98 2p": -0.09, "Ge93 2p": -0.08, "Si96 2p": -0.09, "Si121 2p": 0.04}}, {"charge": "−1", "net_spin_moment_mu_B": 1, "hirshfeld_spins_in_dft's_HSE06": {"Ge103": 0.17, "Ge106": 0.21}, "Fermi levels at which our DFT code's HSE06 has it lowest of the charges that stayed at the defect, in eV over the valence edge of Si₀.₅Ge₀.₅ where that layer comes nearest, in a gap of 0.73 eV": [0.28, 0.55], "place": "0.7 Å into the Si₀.₅Ge₀.₅ from interface 1", "atoms_with_a_hole": [{"atom": "Ge106", "which": "2.1 Å from the defect's centre", "place": "2.0 Å into the Si₀.₅Ge₀.₅ from interface 1", "bonds_angstrom": {"Si96": 2.403, "Si94": 2.412, "Si117": 2.472}, "bond_angles_degrees": [101, 103, 103], "iao_charge": -0.19, "Ge 2p shift, eV": {"HSE06": -0.82, "r²SCAN": -0.84}, "change_eV": {"HSE06": -0.84, "r²SCAN": -0.86}, "size_check_eV": -0.01}, {"atom": "Si123", "which": "2.0 Å from the defect's centre", "place": "0.7 Å into the Si from interface 1", "bonds_angstrom": {"Si138": 2.378, "Si134": 2.38, "Ge119": 2.56}, "bond_angles_degrees": [97, 98, 107], "iao_charge": 0.05, "Si 2p shift, eV": {"HSE06": -0.02, "PBEsol": -0.11}, "parts_of_PBEsol's_shift_eV": {"initial_state": 0.26, "final_state": -0.37}, "change_eV": {"HSE06": -0.03, "PBEsol": -0.11}, "parts_of_PBEsol's_change_eV": {"initial_state": 0.3, "final_state": -0.41}, "size_check_eV": 0.01}, {"atom": "Ge103", "which": "2.0 Å from the defect's centre", "place": "2.0 Å into the Si₀.₅Ge₀.₅ from interface 1", "bonds_angstrom": {"Si98": 2.411, "Ge93": 2.462, "Ge118": 2.534}, "bond_angles_degrees": [99, 100, 101], "iao_charge": -0.15, "Ge 2p shift, eV": {"HSE06": -0.77, "r²SCAN": -0.78, "PBEsol": -0.69}, "parts_of_PBEsol's_shift_eV": {"initial_state": -0.49, "final_state": -0.2}, "change_eV": {"HSE06": -0.8, "r²SCAN": -0.81, "PBEsol": -0.71}, "parts_of_PBEsol's_change_eV": {"initial_state": -0.51, "final_state": -0.2}, "size_check_eV": 0.0}], "near_atoms_angstrom": {"Si123": [1.31, 0.42, 1.39], "Si126": [-1.3, -0.44, 1.42], "Ge103": [0.56, -1.43, -1.33], "Ge106": [-0.52, 1.53, -1.36], "Ge116": [-3.32, -1.13, 0.04], "Ge119": [3.33, 1.12, 0.0], "Si117": [-1.21, 3.52, -0.07], "Ge118": [1.22, -3.52, -0.06], "Si134": [1.15, 2.39, 2.71], "Si133": [-1.16, -2.41, 2.73], "Si136": [-2.37, 1.22, 2.74], "Si138": [2.38, -1.23, 2.73], "Si94": [1.19, 2.39, -2.82], "Ge93": [-1.11, -2.41, -2.85], "Si98": [2.43, -1.21, -2.84], "Si96": [-2.4, 1.27, -2.85], "Si104": [2.94, 3.04, -1.41]}, "PBEsol's initial-state changes of the near atoms' lines, with no hole, eV": {"Si123 2p": 0.3, "Si126 2p": 0.26, "Ge103 2p": -0.51, "Ge106 2p": -0.52, "Ge116 2p": -0.08, "Ge119 2p": -0.1, "Si117 2p": -0.15, "Ge118 2p": -0.26, "Si134 2p": -0.22, "Si133 2p": -0.23, "Si136 2p": -0.24, "Si138 2p": -0.24, "Si94 2p": -0.33, "Ge93 2p": -0.33, "Si98 2p": -0.36, "Si96 2p": -0.34, "Si104 2p": -0.19}}, {"charge": "−2", "net_spin_moment_mu_B": 0, "Fermi levels at which our DFT code's HSE06 has it lowest of the charges that stayed at the defect, in eV over the valence edge of Si₀.₅Ge₀.₅ where that layer comes nearest, in a gap of 0.73 eV": [0.55, 0.73], "place": "0.7 Å into the Si₀.₅Ge₀.₅ from interface 1", "atoms_with_a_hole": [{"atom": "Ge106", "which": "2.1 Å from the defect's centre", "place": "1.9 Å into the Si₀.₅Ge₀.₅ from interface 1", "bonds_angstrom": {"Si96": 2.41, "Si94": 2.43, "Si117": 2.433}, "bond_angles_degrees": [98, 99, 102], "iao_charge": -0.3, "Ge 2p shift, eV": {"HSE06": -1.29, "r²SCAN": -1.27, "PBEsol": -1.09}, "parts_of_PBEsol's_shift_eV": {"initial_state": -1.06, "final_state": -0.03}, "change_eV": {"HSE06": -1.31, "r²SCAN": -1.28, "PBEsol": -1.11}, "parts_of_PBEsol's_change_eV": {"initial_state": -1.04, "final_state": -0.07}, "size_check_eV": -0.01}, {"atom": "Si123", "which": "1.7 Å from the defect's centre", "place": "0.5 Å into the Si from interface 1", "bonds_angstrom": {"Si138": 2.41, "Si134": 2.47, "Ge119": 2.581}, "bond_angles_degrees": [92, 95, 100], "iao_charge": 0.1, "Si 2p shift, eV": {"HSE06": -0.08, "r²SCAN": -0.18, "PBEsol": -0.14}, "parts_of_PBEsol's_shift_eV": {"initial_state": 0.19, "final_state": -0.33}, "change_eV": {"HSE06": -0.08, "r²SCAN": -0.18, "PBEsol": -0.14}, "parts_of_PBEsol's_change_eV": {"initial_state": 0.23, "final_state": -0.37}, "size_check_eV": -0.05}, {"atom": "Ge103", "which": "2.0 Å from the defect's centre", "place": "1.8 Å into the Si₀.₅Ge₀.₅ from interface 1", "bonds_angstrom": {"Si98": 2.416, "Ge118": 2.484, "Ge93": 2.527}, "bond_angles_degrees": [96, 97, 103], "iao_charge": -0.16, "Ge 2p shift, eV": {"HSE06": -1.03, "r²SCAN": -1.0, "PBEsol": -0.87}, "parts_of_PBEsol's_shift_eV": {"initial_state": -0.77, "final_state": -0.1}, "change_eV": {"HSE06": -1.06, "r²SCAN": -1.03, "PBEsol": -0.89}, "parts_of_PBEsol's_change_eV": {"initial_state": -0.79, "final_state": -0.1}, "size_check_eV": -0.23}], "near_atoms_angstrom": {"Si123": [1.21, 0.27, 1.16], "Ge103": [0.73, -1.46, -1.15], "Si126": [-1.36, -0.43, 1.41], "Ge106": [-0.54, 1.56, -1.24], "Ge119": [3.35, 1.09, -0.02], "Ge116": [-3.36, -1.11, 0.05], "Si134": [1.11, 2.29, 2.58], "Ge93": [-1.04, -2.33, -2.73], "Si138": [2.34, -1.24, 2.66], "Si117": [-1.24, 3.59, -0.1], "Si133": [-1.18, -2.42, 2.71], "Ge118": [1.27, -3.62, -0.06], "Si136": [-2.42, 1.22, 2.73], "Si94": [1.15, 2.4, -2.77], "Si96": [-2.35, 1.34, -2.8], "Si98": [2.46, -1.22, -2.81], "Ge110": [-2.93, -3.04, -1.38]}, "PBEsol's initial-state changes of the near atoms' lines, with no hole, eV": {"Si123 2p": 0.23, "Ge103 2p": -0.79, "Si126 2p": -0.14, "Ge106 2p": -1.04, "Ge119 2p": -0.41, "Ge116 2p": -0.29, "Si134 2p": -0.38, "Ge93 2p": -0.44, "Si138 2p": -0.46, "Si117 2p": -0.53, "Si133 2p": -0.45, "Ge118 2p": -0.56, "Si136 2p": -0.47, "Si94 2p": -0.57, "Si96 2p": -0.57, "Si98 2p": -0.59, "Ge110 2p": -0.39}}], "agreement_of_the_functionals_on_the_changes": {"margin": 0.1, "all methods": {"on_each_atom's_sign": {"agree": 5, "disagree": 0, "too_close_to_tell": 4}, "on_each_pair's_order": {"agree": 28, "disagree": 0, "too_close_to_tell": 5}}, "r²SCAN against HSE06": {"on_each_atom's_sign": {"agree": 5, "disagree": 0, "too_close_to_tell": 3}, "on_each_pair's_order": {"agree": 24, "disagree": 0, "too_close_to_tell": 4}, "mean_difference": -0.0587, "mean_absolute_difference_as_percent_of_the_mean_size": 13.2, "mean_absolute_difference_in_changes_between_atoms_as_percent_of_their_mean_size": 13.3}, "PBEsol against HSE06": {"on_each_atom's_sign": {"agree": 3, "disagree": 0, "too_close_to_tell": 3}, "on_each_pair's_order": {"agree": 14, "disagree": 0, "too_close_to_tell": 1}, "mean_difference": 0.03, "mean_absolute_difference_as_percent_of_the_mean_size": 21.4, "mean_absolute_difference_in_changes_between_atoms_as_percent_of_their_mean_size": 23.1}}, "median minutes for one hole on 32 CPUs, with each functional starting from the last one's orbitals": {"PBEsol": 6.0, "r²SCAN": 10.4, "HSE06": 54.4}, "run_times": ["single points of the ground state in VASP, in PBEsol, then r²SCAN, then HSE06, 4 runs (239 to 240 atoms): 4,294 to 8,703 s each on 32 vCPUs (AMD EPYC).", "single points with a core hole in VASP, in PBEsol, then r²SCAN, then HSE06, 15 runs (239 to 240 atoms): 2,484 to 9,207 s each on 32 vCPUs (AMD EPYC, Intel Xeon).", "single points with a core hole in VASP, in PBEsol, then r²SCAN, 3 runs (239 atoms): 836 to 1,876 s each on 32 vCPUs (AMD EPYC).", "single points with a core hole and no empty bands in VASP, from PBEsol's ground state, in PBEsol, 2 runs (239 atoms): 633 to 720 s each on 32 vCPUs (AMD EPYC)."]}